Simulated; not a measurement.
{"formula": "Hg3Te2Cl2", "space_group": "I2_13", "property": "vacancy", "of": {"defect": "Te vacancy", "charge": 0}, "method": {"name": "r²SCAN+rVV10 supercell, relaxed in a fixed cell", "program": "dft", "known_error": "In 25 pure metals the vacancy's energy was 0.3 eV from the measured one on average and up to 1.1 eV off, and five vacancies other than O's in compounds with a gap were 0.2 to 1.1 eV too low; no alloy or metallic compound was checked, and of magnetic compounds only two oxides, whose O vacancies were 0.3 and 0.9 eV too high."}, "notes": ["It is in a supercell of 70 atoms that repeats every 13.2 Å.", "In the compound the chemical potential of Te is at most its element's, and wherever it is lower, the vacancy costs less by as much.", "Only the neutral defect was calculated, though in a crystal with a gap a charged one may cost less.", "The values leave out spin–orbit coupling.", "The remaining notes are on the crystal's structure and ground state.", "The gap in r²SCAN+rVV10 is typically 20 to 30% too narrow, by our tests."], "values": {"formation_energy_with_its_atom_put_in_its_element_eV": 1.53, "the_same_with_no_atom_moved_eV": 3.2, "element_as": "trigonal Te (space group P3_121)", "change_of_net_moment_muB": 0.0}, "structure": {"cell": {"a": 9.312}, "sites": [["Hg", "12b", 0.3129, 0, 0.25], ["Te", "8a", 0.2861, 0.2861, 0.2861], ["Cl", "8a", 0.0272, 0.0272, 0.0272]], "relaxed_in": "r²SCAN+rVV10", "starting_structure": "a measured one from the Crystallography Open Database"}, "ground_state": {"method": "r²SCAN+rVV10", "program": "dft", "energy_above_hull_meV_per_atom": 0, "magnetic_order": "none"}, "notes_on_the_results": {"notes": ["Relaxing moves the nearest atoms: 3 Hg by 0.40 Å inwards on average. That counts only the distance from the site, and the whole move is up to 1.00 Å. The distances that shorten by 0.4 Å or more, to under 3.6 Å, are 3 Hg–Hg from 3.77 to 2.82 Å and 3 Cl–Hg from 3.38 to 2.72 Å.", "The crystal's gap in r²SCAN+rVV10 is 2.09 eV, and the vacancy leaves no level deep in it, and no free electrons or holes. Its filled levels lie in the valence band or near it, so any electrons that it frees lie that low, which doesn't rule out a deep donor.", "One Cl lies 9.6 Å away, about as far as the supercell reaches, yet its bond to one Hg, which is 6.5 Å from the defect, goes from 3.38 to 3.55 Å. So the distortion may be that of the defect and its copies together, and a lone one's may differ. A learned potential (PET-OMat) gave DFT its first guess, and found no other low minimum by pushing the atoms around this vacancy. Also relaxed: the same site from the undistorted crystal, 0.04 eV higher (its largest move is Hg's 0.82 Å and its shortest new contact is Hg–Hg at 2.80 Å).", "The remaining notes are on the crystal's structure and ground state.", "An estimate puts this formula's other structure higher. It rests on a stored DFT result in the DFT code's r²SCAN, shifted by a fit to the scale of the DFT code's r²SCAN+rVV10. Only the shift depends on a structure that a learned potential relaxed."]}, "run_times": {"this_property": ["The learned potential PET-OMat, relaxations of a supercell with a vacancy (69 atoms, 1 defect position): 40 s on 16 vCPUs (AMD EPYC).", "r²SCAN+rVV10 relaxation in a fixed cell, 3 runs (4 k-points): from 61 s (69 atoms, 9 steps) to 2.1 min (69 atoms, 10 steps) on 16 vCPUs (Intel Xeon), summing to 4.4 min.", "r²SCAN+rVV10 single point, 7 runs (69 atoms): from 26 s (4 k-points) to 91 s (4 k-points, spin-polarised) on 16 vCPUs, summing to 6.8 min.", "r²SCAN+rVV10 single point, 2 runs (14 atoms): 13 s (20 k-points) and 22 s (40 k-points) on 4 vCPUs (Intel Xeon).", "Together these used 3.2 vCPU-hours.", "Its runs, timed or not, include those on the perfect crystal, but not any shared ones behind its element's energy."]}}